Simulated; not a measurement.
{"property": "capture of carriers at a defect's level", "host": "wurtzite GaN", "formula": "GaN", "space_group": "P6_3mc", "defect": "Sc on a site of Ga next to an interstitial N", "symbol": "Sc_Ga–N_i", "level": "(+1/0)", "series": ["Capture at the levels of Sc_Ga–N_i in wurtzite GaN", "Capture at the (+1/0) level of Sc_Ga in wurtzite GaN, alone and with a neighbouring defect", "Capture at the (+1/0) level of N_i in wurtzite GaN, alone and with a neighbouring defect"], "method": "Every value is calculated by DFT, and not measured, in our plane-wave PAW DFT code. Each is under its method's name: the screened hybrid HSE06; DD-r²SCAN, which is r²SCAN with a share of 1/ε∞ = 0.184 of unscreened exact exchange; the middle-range hybrid HISS; or plain r²SCAN, whose gap is too narrow. The cell has 156 sites, on r²SCAN's lattice, with one mean-value k-point and smooth cutoffs centred on 480 eV (HSE06 and HISS) and 510 eV (DD-r²SCAN and r²SCAN). Each charge's start came from a search of many sites, shapes and spins in r²SCAN and HSE06, on an earlier build. HSE06 relaxed those starts. To find two states that a downhill path joins, one charge's structure is then given the other charge and relaxed. Each method relaxed both states at those spins, and followed each along the line through the minima, with closed shells kept unpolarised. Lower electronic states were searched for at both minima's structures, and not at the other points. The points take a looser SCF tolerance than the default, which moved a test's energy by under 0.2 meV. Where the carrier leaves its orbital on the defect, the difference of the two curves is extended as a straight line. Levels have Kumagai and Oba's correction (Phys. Rev. B 89, 195205), and count from that method's own band edges. The ions beyond the cell are added, as a second vibration that a point charge displaces, to the relaxation energies, Huang–Rhys factors, light, barriers and cross-sections. Cross-sections follow Alkauskas, Yan and Van de Walle (Phys. Rev. B 90, 075202), on each method's anharmonic curves. All take HSE06's electron–phonon coupling with the bands within 26 meV of the edge, uncorrected for the cell's charge, and a point charge's Sommerfeld factor at HSE06's harmonic mean mass. That analysis is by our own code. There is no spin–orbit coupling, dispersion term, vibrational entropy or narrowing of the gap by vibrations.", "lab_check": {"result": "This kind missed most of the marks that were set before it was compared with measurements. Only its levels passed. The figures are HSE06's, mostly for Si, Ge and GaN, and no gate oxide or silicon nitride was checked.", "levels": "Passed in HSE06 and DD-r²SCAN, and missed in the other two. 55 of 57 were found, and missed by 0.13 eV on average (10% of the gap), and by up to 0.67. DD-r²SCAN's missed by 0.13, HISS's by 0.18 and r²SCAN's by 0.28. Differences within a host missed by 0.14 eV, which is 90% of their mean size, though those over 0.2 eV had the right sign in 93% of pairs. The only three in oxides (Ga₂O₃ and ZnO) were all about 0.4 eV too shallow (34 to 71% of their depth). HSE06's gaps of GaN and AlN are 8% too narrow, and the other hybrids' 5 to 16% too wide. Oxides' gaps may be further off.", "relaxation_energies": "Missed. 20 were too large by 0.17 eV on average (53% of the measured mean), as an offset and not a factor, and the other hybrids' were larger still. In GaN about 0.07 eV of that comes from how the measured ones are defined. Changes within a host were good to 28%, and those over 0.1 eV had the right sign in 96% of pairs. Ten phonon energies were 37% too low, largely as they leave out the ions beyond the cell.", "light": "Missed. All 16 energies were too low, by 0.45 eV on average (17%; DD-r²SCAN's missed by 12% and HISS's by 11%) and by up to 1.3 in ZnO, though changes over 0.2 eV within a host all had the right sign. Ten widths in GaN were within 11% on average, but their order was unreliable.", "cross_sections": "Missed badly. 30 of 44 got a value. The 16 that release under three times their relaxation energy were off by a median factor of 10, and by up to 10⁵. The other 14 were off by a median factor of about 6,000, and by up to 10¹⁰ or more, nearly all too low, as were all 7 at attractive centres.", "barriers": "Missed. The cross-sections' own had a value for only 11, which missed by 0.02 eV on average, or as much as their size. Of the 16 classical barriers on the curves, 8 were under 0.1 eV, and the rest were 0.12 to 2.3 eV. So a high barrier or a small cross-section here doesn't show that the real capture is slow."}, "known_error": "A random sample, of 69 levels of 25 defects, was repeated in HSE06 in a cell about twice as large, at one k-point. In gaps over 2 eV the levels moved by 0.3% of the gap on average, the relaxation energies by 1.5% of their mean and the barriers by 5% of theirs. In narrower gaps those were 1.3%, 7% and 27%, the last mostly in a few cases. Cross-sections typically moved under twofold, but at worst by over 10⁵ (in Ge). By the later, fuller set of those repeats, about one in nine distances between the minima, and one in seven Huang–Rhys factors, moved by 10% or more. Searching 26 crossings in all coordinates changed their barriers by about 20% of their mean, and lowered 5 by over 0.1 eV. In a small cell, VASP's HSE06 repeated 172 sums of the two relaxation energies to 0.3% of their mean in the wider gaps, and to 0.5% in the narrower. In one more it ended in another electronic state, and was 55% higher. A barrier that rests on an extended curve is rough. Searching 61 defects again, with three times the random moves, found a lower state at 7 of their 183 stable charges (4%).", "definitions": "Q is the mass-weighted distance along the straight line from the higher charge's minimum (x = 0) to the lower's (x = 1). A charge's relaxation energy is its energy at the other's structure above its own minimum. Its phonon energy is from the cell's curvature along Q about that minimum, and its Huang–Rhys factor counts the phonons in its relaxation. A barrier on the curves is the least classical energy at which the two states meet, with the carrier at its band's edge. Tunnelling or a crossing off the line can make a real activation energy far lower, and a repulsive centre's field adds to it. Marcus's is (released − λ)²/4λ, for the mean relaxation energy λ, where the two are within twofold. A capture is inverted if it releases more than the final charge's relaxation energy. Light's energies are vertical ones, between the level and that band's edge. They're given where they lie in the gap and both charges keep the carrier on the defect, and don't show that it glows. A width is at half height, for a Gaussian. It takes one vibration along the line for all those in the cell, and so is narrower than they would give wherever soft and stiff ones both take part. A cross-section is for direct capture by many phonons alone, into one final structure, and is the coefficient over √(3kT/m), with the density-of-states mass. It leaves out capture through excited or hydrogen-like states, other vibrations, Auger capture and light, so a real one can be far larger. The carrier is taken to be in its band, though many oxides trap holes by themselves. A host's atom between the sites, with an empty site beside it, has sometimes just swung aside by about 1 Å, with its bonds whole. A small v is a vacancy.", "band_gap_eV": {"HSE06": 3.21, "DD-r²SCAN": 3.69, "HISS": 4.06, "r²SCAN": 2.36}, "level_above_valence_band_eV": {"HSE06": 1.39, "DD-r²SCAN": 1.65, "HISS": 1.75, "r²SCAN": 0.88}, "distance_between_the_minima_u½Å": {"HSE06": 2.7, "DD-r²SCAN": 2.72, "HISS": 2.89, "r²SCAN": 2.4}, "longest_move_of_an_atom_Å": {"HSE06": 0.26, "DD-r²SCAN": 0.27, "HISS": 0.29, "r²SCAN": 0.23}, "part_of_each_relaxation_energy_from_ions_beyond_the_cell_eV": 0.14, "states": [{"charge": 1, "net_spin_μB": 2, "structure_in_HSE06": "One Sc lies 0.47 Å from a 4-fold site of Ga, with 6 N at 2.03 to 2.63 Å. One N lies 0.70 Å from a 4-fold site of N, with 1 N at 1.25 Å, 1 Ga at 1.93 Å and 1 Sc at 2.12 Å. Those two atoms are 2.12 Å apart. Of the host's other atoms, these have drawn apart: Ga–N from 1.95 to 2.82 Å.", "relaxation_energy_eV": {"HSE06": 0.99, "DD-r²SCAN": 1.01, "HISS": 1.12, "r²SCAN": 0.83}, "phonon_energy_meV": {"HSE06": 26, "DD-r²SCAN": 26, "HISS": 26, "r²SCAN": 28}, "Huang_Rhys_factor": {"HSE06": 34.0, "DD-r²SCAN": 35.0, "HISS": 39.0, "r²SCAN": 26.0}}, {"charge": 0, "net_spin_μB": 1, "structure_in_HSE06": "One Sc lies on a 4-fold site of Ga, with 5 N at 2.01 to 2.15 Å. One N lies 0.75 Å from a 4-fold site of N, with 1 N at 1.33 Å, 1 Ga at 1.84 Å and 1 Sc at 2.01 Å. Those two atoms are 2.01 Å apart. Of the host's other atoms, these have drawn apart: Ga–N from 1.95 to 2.94 Å.", "relaxation_energy_eV": {"HSE06": 1.25, "DD-r²SCAN": 1.3, "HISS": 1.43, "r²SCAN": 1.09}, "phonon_energy_meV": {"HSE06": 45, "DD-r²SCAN": 45, "HISS": 47, "r²SCAN": 44}, "Huang_Rhys_factor": {"HSE06": 26.0, "DD-r²SCAN": 27.0, "HISS": 29.0, "r²SCAN": 23.0}}], "electron_capture": {"reaction": "Sc_Ga–N_i(+1) + e⁻ → Sc_Ga–N_i(0)", "centre": "attractive", "energy_released_eV": {"HSE06": 1.82, "DD-r²SCAN": 2.04, "HISS": 2.31, "r²SCAN": 1.48}, "barrier_rests_on_an_extended_curve_in": "HSE06, DD-r²SCAN, HISS and r²SCAN", "barrier_on_the_curves_eV": {"HSE06": 0.06, "DD-r²SCAN": 0.09, "r²SCAN": 0.03}, "Marcus's_barrier_eV": {"HSE06": 0.11, "DD-r²SCAN": 0.17, "HISS": 0.21, "r²SCAN": 0.07}, "emitted_light_eV": {"HSE06": 0.57, "DD-r²SCAN": 0.74, "HISS": 0.88, "r²SCAN": 0.39}, "its_width_at_0_K_eV": {"DD-r²SCAN": 0.51, "HISS": 0.51}, "absorbed_light_that_frees_the_carrier_eV": {"HSE06": 2.81, "DD-r²SCAN": 3.06, "HISS": 3.43, "r²SCAN": 2.31}, "doubts_on_the_cross_section": "With the coupling at Sc_Ga–N_i(+1) instead, HSE06 gives 1.5e-17 cm². An attractive centre often captures much faster through its hydrogen-like states.", "direct_multiphonon_cross_section_at_300_K_cm²": {"HSE06": 2.6e-15, "DD-r²SCAN": 9.3e-16, "HISS": 3.6e-16, "r²SCAN": 4.8e-15}, "its_range_among_the_hybrids_in_decades": 0.9, "in_HSE06": {"coupling_eV_per_u½Å": 0.015, "coupling_taken_at": "Sc_Ga–N_i(0)", "Sommerfeld_factor_at_300_K": 7.4, "coefficient_at_300_K_cm³_per_s": 6.7e-08, "cross_section_cm²": {"150 K": 2.5e-15, "450 K": 2.5e-15}, "its_activation_energy_near_300_K_eV": 0.0}}, "hole_capture": {"reaction": "Sc_Ga–N_i(0) + h⁺ → Sc_Ga–N_i(+1)", "centre": "neutral", "energy_released_eV": {"HSE06": 1.39, "DD-r²SCAN": 1.65, "HISS": 1.75, "r²SCAN": 0.88}, "barrier_rests_on_an_extended_curve_in": "HSE06 and r²SCAN", "barrier_on_the_curves_eV": {"HSE06": 0.06, "r²SCAN": 0.0}, "Marcus's_barrier_eV": {"HSE06": 0.02, "DD-r²SCAN": 0.05, "HISS": 0.04, "r²SCAN": 0.0}, "emitted_light_eV": {"HSE06": 0.41, "DD-r²SCAN": 0.63, "HISS": 0.63, "r²SCAN": 0.06}, "its_width_at_0_K_eV": {"DD-r²SCAN": 0.47, "HISS": 0.5}, "absorbed_light_that_frees_the_carrier_eV": {"HSE06": 2.65, "DD-r²SCAN": 2.95, "HISS": 3.18, "r²SCAN": 1.98}, "direct_multiphonon_cross_section_at_300_K_cm²": {"HSE06": 4e-15, "DD-r²SCAN": 5.7e-16, "HISS": 8.7e-16, "r²SCAN": 1.4e-14}, "its_range_among_the_hybrids_in_decades": 0.8, "in_HSE06": {"coupling_eV_per_u½Å": 0.027, "coupling_taken_at": "Sc_Ga–N_i(+1)", "Sommerfeld_factor_at_300_K": 1.0, "coefficient_at_300_K_cm³_per_s": 4e-08, "cross_section_cm²": {"150 K": 4.5e-15, "450 K": 4e-15}, "its_activation_energy_near_300_K_eV": 0.0}}, "agreement_between_methods": {"the_level_lies": {"in the gap's lower half": "HSE06, DD-r²SCAN, HISS and r²SCAN"}, "the_lower_barrier_on_the_curves_is": {"neither, within 0.05 eV or both too high": "HSE06, HISS and r²SCAN", "the electron's": "DD-r²SCAN"}, "the_electron's_capture_is": {"inverted": "HSE06, DD-r²SCAN, HISS and r²SCAN"}, "the_hole's_capture_is": {"inverted": "HSE06, DD-r²SCAN, HISS and r²SCAN"}, "range_of_λ_among_the_hybrids_as_percent_of_its_mean": 13}, "atoms_in_HSE06": {"orbital_that_takes_the_carrier": "By Löwdin's projections at x = 0.5 and one k-point, which can make like atoms differ, it has 38% on N2 (mostly p), 25% on N1 (mostly p) and 13% on Sc1 (mostly d), and 2% on the half of the atoms that is furthest from the defect.", "bonds_and_near_distances_that_change_most_Å_from_+1_to_0": ["N2–Sc1 2.600 → 2.155", "N6–Sc1 2.632 → 2.954", "N1–Sc1 2.122 → 2.006", "Ga1–N1 1.930 → 1.840", "N2–N1 1.250 → 1.333", "N5–Sc1 2.037 → 2.110"], "columns": "atom | place at x = 0, in Å from the defect's middle | move to x = 1, in Å | moments at x = 0 and 1, in μB | Bader charges likewise", "nearest_atoms": ["N1 | 0.24 -0.14 1.02 | 0.14 0.10 0.07 | 0.76 0.52 | -0.64 -0.82", "Sc1 | -0.24 0.14 -1.02 | -0.05 0.06 0.25 | 0.10 0.02 | 1.94 1.91", "N2 | -0.76 0.44 1.50 | -0.08 0.02 -0.22 | 0.66 0.21 | -0.72 -1.02", "Ga1 | 1.63 -0.94 2.10 | -0.02 0.02 0.05 | 0.07 0.03 | 1.69 1.68", "N3 | -0.28 2.16 -1.24 | 0.00 0.03 -0.03 | 0.01 0.00 | -1.74 -1.74", "N4 | -2.01 -0.83 -1.24 | -0.01 -0.01 -0.02 | 0.01 0.00 | -1.74 -1.74", "N5 | 1.51 -0.87 -1.30 | -0.04 0.02 0.00 | 0.01 0.00 | -1.72 -1.72", "N6 | -0.27 0.16 -3.66 | -0.01 0.01 -0.07 | 0.00 0.00 | -1.72 -1.71"]}, "curves_in_HSE06": {"columns": "x | Q in u½Å | the cell's energy in eV above its own minimum, of Sc_Ga–N_i(+1) | of Sc_Ga–N_i(0). Brackets mark a point that the curve leaves out, as one charge's electrons are changing their state there or before it, and a dash one that wasn't obtained.", "points": ["-1.85 | -5.01 | 2.643 | –", "-1.46 | -3.96 | 1.466 | –", "-1.03 | -2.80 | 0.650 | –", "-0.46 | -1.24 | 0.118 | (1.692)", "0.00 | 0.00 | 0.000 | 1.109", "0.25 | 0.68 | 0.040 | 0.701", "0.50 | 1.35 | 0.174 | 0.349", "0.75 | 2.03 | 0.431 | 0.097", "1.00 | 2.70 | 0.843 | 0.000", "1.31 | 3.54 | (1.588) | 0.187", "1.54 | 4.17 | (2.198) | 0.633", "1.78 | 4.80 | – | 1.436", "2.00 | 5.41 | – | 2.643"]}, "host_crystal": {"primitive_cell_Å": ["3.1839 0.0000 0.0000", "-1.5920 2.7574 0.0000", "0.0000 0.0000 5.1846"], "supercell_matrix": [[3, -1, 1], [-2, -3, 2], [1, -2, -2]], "nearest_image_Å": 12.6, "means_over_directions_in_r²SCAN": {"optical_permittivity": 5.43, "static_permittivity": 9.95, "mean_longitudinal_optical_phonon_meV": 91}, "masses_of_one_band_and_valley_in_HSE06": {"electron": {"density_of_states": 0.2, "harmonic_mean": 0.2}, "hole": {"density_of_states": 1.4, "harmonic_mean": 0.51}}}, "run_times": ["HSE06 relaxation and search for lower electronic states in our DFT code, 3 runs (157 atoms): 24 to 26 s each on one H100.", "HSE06 in our DFT code: both charges' relaxations, the points of both curves, and the searches for lower electronic states (157 atoms): 218 s on one H100.", "HSE06 relaxation of the perfect supercell, and band edges in the primitive cell, in our DFT code (156 atoms): 19 s on one H200.", "HSE06 electron–phonon couplings with the band edges in our DFT code (157 atoms): 159 s on one H100.", "DD-r²SCAN in our DFT code: both charges' relaxations, the points of both curves, and the searches for lower electronic states (157 atoms): 268 s on one H100.", "DD-r²SCAN relaxation of the perfect supercell, and band edges in the primitive cell, in our DFT code (156 atoms): 17 s on one H200.", "HISS in our DFT code: both charges' relaxations, the points of both curves, and the searches for lower electronic states (157 atoms): 273 s on one H100.", "HISS relaxation of the perfect supercell, and band edges in the primitive cell, in our DFT code (156 atoms): 28 s on one H200.", "r²SCAN in our DFT code: both charges' relaxations, the points of both curves, and the searches for lower electronic states (157 atoms): 1,237 s on 32 vCPUs (AMD EPYC 9755).", "r²SCAN relaxation of the perfect supercell, and band edges in the primitive cell, in our DFT code (156 atoms): 12 s on one H200."]}